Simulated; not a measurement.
{"formula": "Zr3Cu4Si6", "space_group": "I4/mmm", "property": "surface energy and work function", "of": {"face": "(1 0 1)", "terminations": ["Si, with Zr at 0.28 Å beneath it as cut", "Si, with Cu at 0.20 Å and Zr at 0.53 Å beneath it as cut"]}, "method": {"name": "r²SCAN on a slab", "program": "dft", "known_error": "In our r²SCAN tests, work functions were 0.2 eV too low on average and up to 0.7 (37 faces of 16 crystals), and five elements' mean surface energies within 21% of measurement; compounds' are untested."}, "notes": ["The surface stress is rough: in our test on one face of a metal, it went from 0.8 to 1.9 N/m with the mesh and the thickness.", "The slab's two sides differ, so its energy and stress are their means, and any pair of numbers is in the order of the terminations.", "The slab is bare and stoichiometric. A learned potential (PET-OMat) chose its cut and starting positions, from which r²SCAN relaxed it, with its middle held. A reconstruction may have been missed, and no other thickness was tried."], "caution": "Some of these results are doubtful; see the notes after them.", "structure": {"cell": {"a": 3.713, "c": 28.19}, "sites": [["Zr", "2a", 0, 0, 0], ["Zr", "4e", 0, 0, 0.3256], ["Cu", "8g", 0, 0.5, 0.0899], ["Si", "4d", 0, 0.5, 0.25], ["Si", "4e", 0, 0, 0.1446], ["Si", "4e", 0, 0, 0.4591]], "relaxed_in": "r²SCAN", "starting_structure": "a measured one from the Crystallography Open Database", "slab": {"atoms": 39, "thickness_A": 11.0, "surface_cell": {"a": 3.71, "b": 14.34, "gamma": 97.4}}}, "values": {"mean_surface_energy_J_per_m2": 2.03, "work_function_eV": [4.53, 4.81], "mean_tensile_surface_stress_averaged_over_directions_N_per_m": 1.3, "outer_atoms_move_out_from_slab_middle_A": [{"Si": -0.2}, {"Si": 0.04}]}, "ground_state": {"method": "r²SCAN", "program": "dft", "energy_above_hull_meV_per_atom": 0, "magnetic_order": "none"}, "notes_on_the_results": {"notes": ["The cut breaks 18.9 Zr–Si (2.76 to 2.87 Å), 7.6 Cu–Cu (2.63 Å), 7.6 Cu–Si (2.31 to 2.41 Å), 7.6 Zr–Cu (3.02 to 3.14 Å), 3.8 Si–Si (2.63 Å) and 1.9 Zr–Zr (3.71 Å) bonds per nm², for the two new faces together.", "Another cut of this face, which the learned potential puts about as low or lower, wasn't calculated to the end or failed a check."]}, "run_times": {"this_property": ["The learned potential PET-OMat, first guess at the structure, which DFT may not use (13 atoms): 8 s on 4 vCPUs (Intel Xeon).", "The learned potential PET-OMat, screening and relaxations of candidate slabs, 4 runs (at most 112 atoms): from 29 s (1 face) to 4.4 min (13 faces) on 16 vCPUs, summing to 7.2 min.", "r²SCAN relaxation in a fixed cell, 5 runs (cell with vacuum): from 16 s (13 atoms, 100 k-points, 5 steps) to 4.9 min (78 atoms, 20 k-points, 8 steps) on 16 vCPUs (AMD EPYC), summing to 8.6 min.", "r²SCAN single point, 9 runs: from 28 s (13 atoms, 1,125 k-points) to 2.4 min (78 atoms, 30 k-points, cell with vacuum) on 16 vCPUs (AMD EPYC), summing to 9.7 min.", "r²SCAN single point (13 atoms, 225 k-points, cell with vacuum): 26 s on 4 vCPUs (AMD EPYC).", "Together these used 6.8 vCPU-hours.", "These runs were for 5 cuts of its faces together."]}}